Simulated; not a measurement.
{"formula": "Pd3As2", "space_group": "Ibam", "property": "Bader charges", "method": {"name": "r²SCAN, with Bader's analysis of the density", "program": "our DFT code", "known_error": "In our tests on over 100 crystals, our DFT code's and VASP's mean charges of an element differed by 0.01 e in the median, and by about 0.3 e at most, in perchlorates, where our DFT code's match a calculation with all the electrons."}, "notes": ["Sites are numbered by element in the order of the structure's list, and are given only where an element's atoms differ by 0.05 e or more.", "A Bader charge is not an oxidation state: in a salt it's usually smaller, and in an alloy it also counts how the atoms share the space.", "Our own script averages the atoms' charges, and gives any maximum of the density on a bond between two like atoms of a non-metal or metalloid to those atoms.", "Electrons between the atoms, as in an electride, count as an atom's unless the density has a maximum there."], "values": {"mean_charges_e": {"Pd": -0.09, "As": 0.13}, "charges_of_unlike_sites_e": {"Pd1": -0.15, "Pd2": -0.06}, "mean_basin_volumes_Å3": {"Pd": 16.5, "As": 17.1}}, "structure": {"cell": {"a": 6.317, "b": 10.271, "c": 5.147}, "sites": [["Pd", "4a", 0, 0, 0.25], ["Pd", "8j", 0.1283, 0.3867, 0], ["As", "8j", 0.2432, 0.148, 0]], "relaxed_in": "r²SCAN", "starting_structure": "a calculated one from the Alexandria database"}, "ground_state": {"method": "r²SCAN", "program": "our DFT code", "energy_above_hull_meV_per_atom": 17, "magnetic_order": "none"}, "run_times": {"this_property": ["Our DFT code, r²SCAN single point with Bader charges (10 atoms, 576 k-points): 44 s on 4 vCPUs (AMD EPYC)."]}}